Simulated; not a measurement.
{"formula": "Li3Rh2PuS6", "space_group": "C2/m", "property": "effective masses", "method": {"name": "r²SCAN without spin–orbit coupling or phonons, as the bare bands' conductivity masses, averaged over each edge's carriers at 300 K", "program": "The DFT code and BoltzTraP2 26.3.1"}, "notes": ["A carrier's mass is the harmonic mean over directions.", "The distance to the next band is the least at one k-point, among the states within 0.1 eV of the edge.", "The masses are averaged over magnetic domains.", "The moments are held in their order, which a real crystal may have lost at 300 K. Another order, even of nearly the same energy, can halve or double a heavy mass.", "In reality an actinide's 5f bands are much changed by spin–orbit coupling and by correlation, which are left out, so the figures for any edge that is made of them are only a rough guide.", "The remaining notes are on the crystal's structure and ground state.", "A partly filled 5f shell has several states in r²SCAN, and a calculation can end in one that is up to 0.1 eV per atom above the lowest, with another gap and another ranking of the magnetic orders.", "r²SCAN puts the filled 5f levels of plutonium too high and the empty ones too low, so the real gap may be much wider than r²SCAN's.", "The ground state's two gaps alone don't show whether spin–orbit coupling has inverted the bands.", "With spin–orbit coupling a gap in r²SCAN is usually too narrow, unless the bands are inverted, so it needn't be nearer the real one than the gap without.", "r²SCAN can choose the wrong magnetic order, or give one to a crystal that really has none."], "caution": "Some of these results are doubtful; see the notes after them.", "values": {"electron_mass_mₑ": 1.5, "electron_masses_by_direction_mₑ": {"at 14° from [101]": 0.92, "along b": 2.1, "at 17° from [10−1]": 2.4}, "electron_density_of_states_mass_mₑ": 3.1, "effective_density_of_conduction_states_at_300_K_per_cm3": 1.3e+20, "distance_to_the_next_conduction_band_of_its_spin_eV": 0.0, "hole_mass_mₑ": 6.1, "hole_masses_by_direction_mₑ": {"along b": 4.1, "along a": 4.9, "normal to the ab plane": 23}, "hole_density_of_states_mass_mₑ": 7.3, "effective_density_of_valence_states_at_300_K_per_cm3": 4.9e+20, "distance_to_the_next_valence_band_of_its_spin_eV": 0.25}, "structure": {"cell": {"a": 6.184, "b": 10.701, "c": 6.534, "beta": 108.39}, "sites": [["Li", "2a", 0, 0, 0], ["Li", "4g", 0, 0.3351, 0], ["Rh", "4h", 0, 0.1668, 0.5], ["Pu", "2d", 0, 0.5, 0.5], ["S", "4i", 0.2066, 0, 0.7347], ["S", "8j", 0.237, 0.1866, 0.2688]], "relaxed_in": "r²SCAN", "starting_structure": "a calculated one from the Alexandria database"}, "ground_state": {"method": "r²SCAN", "program": "dft", "energy_above_hull_meV_per_atom": 32, "magnetic_order": "antiferromagnetic"}, "notes_on_the_results": {"notes": ["Spin–orbit coupling, which is left out, takes much of r²SCAN's gap, so the real masses may be far from these, and even several times lighter.", "The gap of these bands, 0.30 eV, is well under HSE06's, 1.68, so their edges may be other states than the real ones, or have other shapes.", "The magnetic cell is twice as large as the crystal's primitive cell. That folds the bands, so the next band can be the same one, brought from another wavevector.", "The remaining notes are on the crystal's structure and ground state.", "The ground state's moments on plutonium are the spins alone, without the orbital moments that spin–orbit coupling brings. The real moments on plutonium, and their order, may be quite different, or they may vanish."], "on_the_method": {"known_error": "We have no test on magnets or on bands as narrow as its holes', whose masses depend strongly on the functional, and whose real carriers often hop as small polarons."}}, "run_times": {"this_property": ["r²SCAN single point with band energies, 6 runs (24 atoms, 96 k-points, spin-polarised): from 46 s (bands at 2 k-points) to 3.3 min (bands at 320 k-points) on 16 vCPUs (Intel Xeon), summing to 13 min.", "BoltzTraP2, band interpolation and Boltzmann transport (24 atoms, 16 bands, 596 irreducible k-points): 11 s on 4 vCPUs (AMD EPYC).", "Together these used 3.5 vCPU-hours."]}}